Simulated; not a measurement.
{"formula": "Cu2Al2Se3S", "space_group": "C2", "property": "point defect", "of": {"defect": "S vacancy"}, "method": {"name": "r²SCAN supercell at one k-point, searched from several starting structures in PBEsol, corrected for its size, and set against HSE06's band edges", "program": "VASP 6.6.1, with our DFT code for the band edges and the permittivity, and pydefect 0.10.1 for the correction", "known_error": "Seven anion vacancies' levels were 0.6 eV from measured ones on average; formation energies were 0.5 eV off for Schottky and Frenkel pairs, nearly all in halides, and a like calculation of neutral oxygen vacancies was 0.8 eV off."}, "notes": ["Charges from +2 to −4 were calculated, in a supercell of 48 atoms whose images lie 10.3 Å apart. There, at one mean-value k-point, away from Γ, VASP relaxed 19 defect structures with PBEsol, and then, with r²SCAN, the best at each charge that the defect held. A relaxation stops, often at its first step in the second functional, once it is predicted to gain under 4 meV more in the first or 8 meV in the second, and that gain is counted. One that runs out of steps may have up to 50 meV left. The size correction (after Kumagai and Oba) uses a static permittivity of 8.5 to 8.9 by axis.", "The remaining notes are on the crystal's structure and ground state.", "r²SCAN puts Cu's and Ag's filled d levels too high, so such a compound's gap is typically 0.6 to 1.1 eV too narrow, and can close."], "caution": "Some of these results are doubtful; see the notes after them.", "values": {"host_band_gap_eV": 2.46, "stable_charges": [2, 0, -1, -2], "transition_levels": [{"charges": "+2/0", "above_valence_band_eV": 0.34, "below_conduction_band_eV": 2.12}, {"charges": "0/-1", "above_valence_band_eV": 1.84, "below_conduction_band_eV": 0.62}, {"charges": "-1/-2", "above_valence_band_eV": 2.38, "below_conduction_band_eV": 0.08}], "formation_energy_with_fermi_level_at_valence_band_top_eV": {"+2": 1.4, "0": 2.09, "-1": 3.93, "-2": 6.31, "-3": 9.59}, "formation_energy_with_fermi_level_in_mid_gap_eV": 2.09, "growth_for_these_energies": {"favours_the_defect": "most", "chemical_potentials_from_elements_at_0_K_eV": {"S": -1.43}, "in_equilibrium_with": ["elemental Cu", "solid CuAlS₂ from the Materials Project", "solid CuAl₅Se₈ (structure by analogy)"]}, "opposite_growth": {"chemical_potentials_from_elements_at_0_K_eV": {"S": -0.43}, "in_equilibrium_with": ["elemental Se", "solid CuAlS₂ from the Materials Project"], "adds_to_formation_energy_eV": 0.99}, "unpaired_electrons": {"+2": 0, "0": 0, "-1": 1, "-2": 0}, "capture_of_a_carrier": {"charge_before": -1, "captures": "hole", "zero_phonon_line_eV": 1.84, "relaxation_energy_eV": 0.23, "mean_phonon_energy_meV": 24, "huang_rhys_factor": 9.5, "classical_barrier_to_nonradiative_capture_eV": 2.81, "emission_peak_if_radiative_eV": 1.61, "emission_width_at_300_K_eV": 0.27}}, "structure": {"cell": {"a": 12.183, "b": 5.52, "c": 5.516, "beta": 116.53}, "sites": [["Cu", "4c", 0.1179, 0, 0.8519], ["Al", "4c", 0.1227, 0.4793, 0.3787], ["Se", "2a", 0, 0.7332, 0], ["Se", "4c", 0.2502, 0.7341, 0.7502], ["S", "2b", 0, 0.2471, 0.5]], "relaxed_in": "r²SCAN", "starting_structure": "a calculated one from the Open Quantum Materials Database"}, "ground_state": {"method": "r²SCAN", "program": "our DFT code", "energy_above_hull_meV_per_atom": 4, "magnetic_order": "none"}, "notes_on_the_results": {"notes": ["Aligned by the mean electrostatic potential, HSE06's valence-band top lies 0.73 eV below r²SCAN's, and its conduction-band bottom 0.06 eV above r²SCAN's, whose gap is 1.68 eV with the supercell's settings. Unless it is said below, a deep level stays put while those edges move, so its depth changes by that edge's shift.", "The level (+2/0) takes more than one electron at once (negative U), and there the charge +1 lies 1.07 eV higher.", "At a charge of +2, one Al atom nearby moves 1.1 Å away from the site, and then has 3 Se at 2.31 to 2.36 Å and 1 Cu at 2.75 Å, while one other Al atom moves 1.1 Å away from the site. At a charge of 0, its 2 nearest Cu (at first 2.28 Å away) move about 0.8 Å inwards, and its 2 nearest Al (at first 2.28 Å away) move about 0.35 Å inwards. At a charge of −1, with one unpaired electron and 71% of the atoms' spin on two Al, two Cu and two Se, one Cu atom nearby moves 1.0 Å towards the site, and then has 1 Cu at 2.39 Å, 2 Al at 2.58 to 2.69 Å and 2 Se at 2.61 to 2.81 Å, while one other Cu atom moves 1.0 Å towards the site. At a charge of −2, one Cu atom nearby moves 1.1 Å towards the site, and then has 1 Cu at 2.33 Å, 2 Al at 2.52 Å and 1 Se at 2.58 Å, while one other Cu atom moves 1.1 Å towards the site.", "These energies put the crystal 4 meV per atom above its competing phases of other formulas, which is within the functional's error, so it is taken as level with them, which narrows the chemical potentials' range or fixes them.", "At a charge of −1 the defect can capture a hole from the valence-band top, which frees 1.84 eV. The atoms then move, by 3.5 amu^½ Å in mass-weighted distance, and give 0.23 eV to phonons, so the emission peaks at 1.61 eV. Of that relaxation, 0.05 eV is the correction for the cell's size, mostly for the ions' polarisation beyond it. The motion and its forces are only those within the cell. By the forces that set off that motion, the phonons' mean energy is 24 meV, and so the Huang–Rhys factor is 9.5. That makes the band 0.18 eV wide at half its height in the cold, and 0.27 eV at 300 K. The two states' parabolas cross 2.8 eV up, which is the classical barrier to capture without light. Any error in HSE06's gap passes into these energies. Stiff modes rule the phonons' mean energy, so the Huang–Rhys factor is a lower bound. In our tests in GaN, this method's emission peaks were 0.15 to 0.9 eV too low.", "That near the conduction-band bottom, and at so high a charge, (−1/−2) may not lie in the gap at all, given the error of the correction for the cell's size.", "With the Fermi level at the valence-band top, the formation energy is 2.81 eV at a charge of +1 and 13.23 eV at −4. By these runs those charges are never stable, and in a larger cell the defect may not keep −4.", "The size correction reaches 2.2 eV, so the energy at a charge of −3 is less sure. The level (+2/0) lies inside r²SCAN's own valence band, and would leave the gap if it moved with that edge to HSE06's. Only the nearest neighbours are listed, so longer bonds may be left out. HSE06 often makes so wide a gap too narrow, by a few tenths of an eV or, in the widest, by over 2 eV, so levels may lie further from one edge or both than is given, and one just inside the true gap may be missed. The edges' error also passes into the formation energies of charged states, and of those with a shallow or localised carrier."]}, "run_times": {"this_property": ["Our DFT code, r²SCAN single point (8 atoms, 60 k-points): 9 s on 4 vCPUs (Intel Xeon).", "Our DFT code, HSE06 single point with band energies (8 atoms, 60 k-points, bands at 2 k-points): 64 s on 16 vCPUs (AMD EPYC).", "Our DFT code, r²SCAN single point with band energies (8 atoms, 135 k-points, bands at 4 k-points): 18 s on 4 vCPUs (Intel Xeon 6975P-C).", "Our DFT code, r²SCAN DFPT Γ-point phonons, permittivity and Born charges with their ground state (8 atoms, 96 k-points, further k-points of its own for the field's response): 1.9 min on 4 vCPUs (AMD EPYC 9R45).", "pydefect, finite-size charge corrections, 23 runs: 2 to 4 s each on 4 vCPUs, summing to 58 s.", "Its runs, timed or not, include those on the perfect crystal, and any on an element, but not those behind its hull of competing phases."]}}